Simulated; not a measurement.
{"what": "The least recoil energy that knocks H off a surface, as in sputtering and in the ion step of plasma atomic layer etching", "surface": "bare W(110), then modified (added H: 24 in the cell, or 28.3 per nm²)", "kick": "It's given to the H atom, along the outward normal.", "series": "Other records change the material, its ending, the modifier, its coverage, the kicked atoms or the angle.", "method": "Born–Oppenheimer molecular dynamics in plane-wave PAW DFT, with r²SCAN in VASP, a cutoff of 400 eV and no dipole correction. It has a shifted 2×2 mesh, Gaussian smearing of 0.2 eV, whose free energy it follows, and the PAW files H and W.", "search": "The kicked atoms are given one common velocity, and the rest start still, at 0 K. Velocity Verlet moves them on VASP's forces, with no thermostat and a time step that keeps each move under about 0.1 Å. As bonds stretch, the electrons are solved again from spin-polarised starts, and a lower state is taken. A trial near the threshold then goes back to about where that state became the lower. The energy that it still gains is added to the outward motion of the kicked atoms and their ligands. A trial ends once the leading atom has turned back, or has come clear, with whatever it carries, by 2.5 Å more than the covalent radii's sum and at least 4 Å, or by 0.8 Å less once it's over the whole slab and pulled by under 0.2 eV/Å. One that does neither in 1.6 ps or 700 steps, or that nears the slab's next image, counts as not leaving. One that is clear counts as leaving if it has energy to spare. That is its kinetic energy along the normal, less the binding that remains and the numerical drift of the total energy, of which a hot molecule, or one with atoms that weren't kicked, is charged only its rise's share. The binding comes from the slab and the fragment calculated apart, each neutral and as it stands. Kicks are tried until one that takes it off and one that doesn't lie within 6%. That assumes that a stronger kick never does less, which can fail where the atom runs into others or can take them with it. Where that seemed likely, a weaker kick was tried too.", "limits": "This is one site and one direction, and counts only the first flight. What leaves is taken to be neutral, and the electrons stay in their lowest state that was found. Their total spin is free to change, which a real flight may be too quick for, and would then cost more. There are no vibrations, which would spread the threshold, and no spin–orbit coupling, which would lower it for a heavy open-shell atom. It isn't the ion energy at which sputtering begins, since an ion passes on only part of its energy, and that has to be turned outwards.", "check_against_measurements": "Three thresholds in r²SCAN were checked against electron-beam damage. A threshold's largest part is the energy to free an atom, which was checked by 24 elements' cohesive energies, without zero-point or spin–orbit terms. In r²SCAN those are a mean of 0.36 eV (6%) off, and the differences between elements 0.51 eV (25%), of which 94% have the right sign. The three thresholds meet the marks that were set beforehand, but those differences miss theirs, of 20%, so a comparison between elemental solids is rough. Its bonds to other elements weren't checked.", "slab": "W₆₀H₂₄, over 85 Å². The slab was cut from the bulk crystal, with 5 atomic layers. The lowest 2 are held at the bulk's places. The modified layer is the lowest, in r²SCAN+rVV10 in our DFT code, of those that learned potentials proposed after 25,112 trial structures. A plasma leaves a layer that is less ordered, and often thicker. Its lattice is r²SCAN+rVV10's, from our DFT code. Its free atoms were relaxed in r²SCAN in VASP, to a largest force of 0.04 eV/Å.", "threshold_in_r²SCAN": {"eV": 2.5, "between_eV": [2.429, 2.563], "found": "as the middle of those two kicks, to within 2.7%", "the_H_leaves_just_above_it_as": "H", "ratio_to_the_frozen_removal_energy": 1.01}, "the_kicked_atoms": {"about": "In r²SCAN, before the kick. Bonds are judged by distance, up to 1.25 times the covalent radii's sum, but none is counted between a compound's cations, and only one for an H on a non-metal. Bader's charges scatter by about 0.1 e between like atoms.", "kicked_mass_Da": 1.0, "depth_of_the_H_under_the_highest_atom_Å": 0.0, "bonds_to_the_rest_Å": {"H–W": [1.73]}, "Bader_charges_e": {"the_kicked_H": -0.17, "mean_of_the_atoms_that_hold_it": {"W": 0.55}}}, "frozen_removal_energy": {"about": "The energy to take the kicked atoms far away with every atom frozen, theirs and the slab's, as single points on the r²SCAN structure. The slab and the free atoms are each neutral, and each the lowest that a few starting spins led to. The other methods start from r²SCAN's electronic states, and only rVV10 has long-range dispersion. Nothing relaxes, so it's more than a desorption energy.", "eV": {"r²SCAN": 2.47, "r²SCAN+rVV10": 2.51, "PBEsol": 2.62, "RPBE": 2.26}, "the_methods": "agree that it costs energy", "spread_eV": 0.37, "spread_%_of_r²SCAN's": 14.8, "moments_in_r²SCAN_μB": {"free H": 1, "the slab that is left": 0.0}}, "trials_in_r²SCAN": [{"kick_eV": 2.429, "outcome": "the H turned back", "after_fs": 76, "steps_calculated": 47, "highest_rise_Å": 2.16, "gained_by_changes_of_spin_state_eV": 0.02, "drift_of_the_total_energy_%_of_the_kick": -0.4}, {"kick_eV": 2.563, "outcome": "H leaves", "after_fs": 32, "steps_calculated": 30, "highest_rise_Å": 2.53, "kinetic_energy_along_the_normal_eV": 0.1, "binding_that_remains_eV": 0.03, "spare_eV": 0.08, "gained_by_changes_of_spin_state_eV": 0.02, "drift_of_the_total_energy_%_of_the_kick": -0.2}, {"kick_eV": 3.762, "outcome": "H leaves", "after_fs": 13, "steps_calculated": 29, "highest_rise_Å": 2.5, "kinetic_energy_along_the_normal_eV": 1.3, "binding_that_remains_eV": 0.03, "spare_eV": 1.28, "gained_by_changes_of_spin_state_eV": 0.03, "drift_of_the_total_energy_%_of_the_kick": -0.1}], "the_slowest_flight_that_left": {"about": "In r²SCAN, after the kick of 2.563 eV. The rise, the kinetic energy and the pull are along the normal, for the centre of mass of the kicked atoms with any ligands that hung on them, less any that have broken away. Their moment is that within the PAW spheres, which hold only part of it.", "columns": ["fs", "rise_Å", "kinetic_energy_eV", "the_cell's_potential_energy_eV", "pull_back_eV_per_Å", "moment_μB"], "rows": [[2.6, 0.53, 1.63, 0.94, 2.43, 0.0], [6.39, 1.05, 0.56, 1.99, 1.2, 0.24], [12.83, 1.56, 0.22, 2.3, 0.31, 0.34], [22.17, 2.09, 0.13, 2.31, 0.09, 0.37], [31.54, 2.53, 0.1, 2.31, 0.04, 0.38]], "hardest_pull_eV_per_Å": 2.43, "at_a_rise_of_Å": 0.53, "as_H_comes_clear": {"angle_from_the_normal_deg": 8, "kinetic_energy_of_its_sideways_motion_eV": 0.0, "kinetic_energy_of_the_slab_eV": 0.14, "largest_move_of_an_atom_of_the_slab_Å": 0.39}}, "least_energy_of_a_particle_that_could_give_the_kick": {"about": "By the kinematics of one elastic head-on collision, from the r²SCAN threshold. They hold only for one direct hit from behind the atom, as by an electron that has crossed a thin foil, and aren't thresholds for a plasma's ions.", "an_ion_eV": {"He": 3.88, "Ne": 13.8, "Ar": 26.0, "Kr": 53.1, "Xe": 82.5}, "an_electron_keV": 1.15}, "tests_of_the_method": {"The frozen removal energy in r²SCAN on a shifted 4×4 mesh": {"eV": 2.51, "difference_eV": 0.04, "difference_%": 1.7}}, "structure": {"about": "In Å, with atoms counted from 0.", "cell": [[10.485, 0.0, 0.0], [-3.813, 8.088, 0.0], [0.0, 0.0, 24.8]], "symbols": ["W", "W", "W", "W", "W", "W", "W", "W", "W", "W", "W", "W", "W", "W", "W", "W", "W", "W", "W", "W", "W", "W", "W", "W", "W", "W", "W", "W", "W", "W", "W", "W", "W", "W", "W", "W", "W", "W", "W", "W", "W", "W", "H", "H", "H", "H", "H", "H", "H", "W", "W", "W", "W", "W", "W", "W", "W", "W", "W", "W", "W", "W", "W", "W", "W", "W", "W", "H", "H", "H", "H", "H", "H", "H", "H", "H", "H", "H", "H", "H", "H", "H", "H", "H"], "positions": [[-0.477, 4.718, 2.0], [0.0, 7.414, 2.0], [1.43, 0.674, 2.0], [1.906, 3.37, 2.0], [2.383, 6.066, 2.0], [4.289, 2.022, 2.0], [4.766, 4.718, 2.0], [5.242, 7.414, 2.0], [6.672, 0.674, 2.0], [7.149, 3.37, 2.0], [-2.86, 6.066, 2.0], [-0.953, 2.022, 2.0], [0.953, 5.392, 4.235], [5.242, 0.0, 4.235], [2.86, 1.348, 4.235], [3.336, 4.044, 4.235], [3.813, 6.74, 4.235], [5.719, 2.696, 4.235], [6.196, 5.392, 4.235], [0.0, 0.0, 4.235], [8.102, 1.348, 4.235], [-1.906, 4.044, 4.235], [-1.43, 6.74, 4.235], [0.477, 2.696, 4.235], [2.386, 6.066, 6.474], [6.669, 0.674, 6.474], [4.29, 2.023, 6.488], [4.765, 4.717, 6.488], [5.241, 7.41, 6.481], [7.14, 3.369, 6.47], [3.825, 6.739, 8.702], [8.099, 1.385, 8.681], [5.715, 2.705, 8.724], [6.206, 5.36, 8.718], [0.013, -0.042, 8.684], [-1.915, 4.079, 8.691], [5.251, 7.45, 10.817], [-0.929, 2.013, 10.777], [7.185, 3.333, 11.044], [-2.865, 6.057, 11.017], [1.435, 0.683, 11.017], [-0.501, 4.727, 10.776], [-3.088, 4.716, 12.322], [7.864, 7.414, 12.255], [-0.614, 8.78, 11.954], [-1.089, 6.109, 11.914], [2.621, 7.414, 12.233], [-1.647, 3.368, 11.906], [5.519, 3.296, 11.925], [9.531, 2.023, 6.478], [13.822, -3.371, 6.478], [11.436, -2.028, 6.469], [11.917, 0.68, 6.469], [12.4, 3.371, 6.47], [14.299, -0.669, 6.481], [10.97, 2.662, 8.691], [15.253, -2.733, 8.681], [12.855, -1.305, 8.685], [13.334, 1.38, 8.718], [7.153, -4.052, 8.724], [5.231, 0.001, 8.702], [12.356, 3.407, 11.044], [6.156, -1.984, 10.945], [14.289, -0.709, 10.817], [4.339, 1.967, 11.043], [8.528, -3.314, 11.043], [6.711, 0.637, 10.945], [5.396, 1.011, 12.211], [14.021, 3.444, 11.925], [4.771, 4.723, 12.762], [15.279, -1.572, 12.152], [7.168, 1.921, 12.221], [10.702, 3.372, 11.906], [7.472, -2.359, 12.212], [4.284, 2.017, 12.762], [1.658, 2.024, 12.322], [1.887, 4.819, 12.221], [-2.86, 5.971, 12.752], [-0.341, 0.631, 11.914], [-2.412, 0.224, 12.152], [7.145, 3.452, 12.77], [11.915, 0.769, 12.752], [12.395, 3.289, 12.77], [-4.629, 6.049, 11.954]], "held_atoms": [0, 1, 2, 3, 4, 5, 6, 7, 8, 9, 10, 11, 12, 13, 14, 15, 16, 17, 18, 19, 20, 21, 22, 23], "kicked_atoms": [80], "direction_of_the_kick": [0, 0, 1], "moves_of_over_0.2_Å_by_the_end_of_the_trial_at_2.563_eV": {"H 47": [-0.1, -0.19, 0.12], "H 48": [0.1, 0.19, 0.14], "H 77": [-0.02, 0.39, 0.01], "H 80": [0.15, -0.1, 2.53]}}, "run_times": ["r²SCAN relaxation in VASP (84 atoms): 1,071 s on 32 vCPUs (AMD EPYC).", "single point in VASP (r²SCAN), 6 runs (83 to 84 atoms): 309 to 1,136 s each on 32 vCPUs (AMD EPYC, Intel Xeon).", "single points of a free atom or molecule in VASP, in several spin states (r²SCAN) (1 atoms): 19 s on 16 vCPUs (Intel Xeon).", "a leg of a r²SCAN trajectory in VASP, 3 runs (84 atoms): 3,847 to 4,211 s each on 32 vCPUs (AMD EPYC).", "single points in VASP (r²SCAN, r²SCAN+rVV10, PBEsol, RPBE), 2 runs (83 to 84 atoms): 302 to 674 s each on 32 vCPUs (AMD EPYC).", "single points of a free atom or molecule in VASP, in several spin states (r²SCAN, r²SCAN+rVV10, PBEsol, RPBE) (1 atoms): 44 s on 16 vCPUs (Intel Xeon).", "r²SCAN single point in VASP, with Bader's charges by critic2 (84 atoms): 295 s on 32 vCPUs (AMD EPYC)."]}